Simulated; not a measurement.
{"formula": "C8H4Cu3N7", "space_group": "C2/c", "property": "orbital make-up of the electronic states", "method": {"name": "r²SCAN+rVV10, with Löwdin's projections of the states", "program": "our DFT code", "known_error": "In our tests on 61 crystals, our DFT code and VASP agreed within 0.05 eV on a centre and 1 point on a share nine times in ten, but another choice of orbitals often changes a share by 10 to 60% of itself, and typically moves a centre by 0.1 eV, or by 0.3 for an early metal's d and 0.7 for a metal's p."}, "notes": ["Our DFT code projects the states on free atoms' orbitals, made orthogonal by Löwdin's method, and our own script averages over energy, so counts and shares are approximate.", "A shell's centre is the mean energy of the middle 80% of its filled states, over all its element's atoms, and its marks are the means around their 10% and 90% points. Its count includes its share of the bonds, so a formally empty shell has one too.", "What a shell has below the lowest energy that is counted, as in the 2s bands of N, O and F, is left out, so its count can be short.", "Energies are from the valence-band top, and states are counted down to −12 eV. A shell may have gaps between its marks, so its centre is a mean and needn't be a level. Weight in a distant band can pull a mark far out, and the centre too.", "The shares of the highest filled and the lowest empty state are means over any states that are degenerate with them. Those within 0.3 eV can differ, since a flatter band nearby can outweigh that state.", "The rest of the states lies in shells that aren't named, such as most elements' outer s, or in no orbital, as between the atoms. Most metals' empty p shells aren't projected on, so their neighbours' counts and shares take in part of that weight.", "The remaining notes are on the crystal's structure and ground state.", "The gap in r²SCAN+rVV10 is typically 20 to 30% too narrow, by our tests."], "caution": "The crystal's structure or ground state is in some doubt; see the notes after the results.", "structure": {"cell": {"a": 12.019, "b": 11.785, "c": 8.58, "beta": 128.43}, "sites": [["Cu", "4e", 0, 0.0535, 0.25], ["Cu", "8f", 0.1824, 0.0973, 0.9064], ["C", "4e", 0, 0.4594, 0.25], ["C", "4e", 0, 0.5831, 0.25], ["C", "8f", 0.0729, 0.2814, 0.4211], ["C", "8f", 0.0759, 0.3986, 0.4276], ["C", "8f", 0.1495, 0.0145, 0.5367], ["N", "4e", 0, 0.2225, 0.25], ["N", "8f", 0.0688, 0.2451, 0.8232], ["N", "8f", 0.1148, 0.3519, 0.8735], ["N", "8f", 0.1767, 0.0543, 0.6827], ["H", "8f", 0.1308, 0.2317, 0.5566], ["H", "8f", 0.1372, 0.4415, 0.5699]], "relaxed_in": "r²SCAN+rVV10", "starting_structure": "a measured one from the Crystallography Open Database"}, "values": {"filled_shells": {"Cu 3d": {"electrons_per_atom": 9.6, "centre_eV": -1.43, "lower_mark_eV": -3.9, "upper_mark_eV": -0.4}, "C 2p": {"electrons_per_atom": 2.5, "centre_eV": -5.57, "lower_mark_eV": -9.1, "upper_mark_eV": -2.4}, "N 2p": {"electrons_per_atom": 3.3, "centre_eV": -5.37, "lower_mark_eV": -9.0, "upper_mark_eV": -2.1}, "H 1s": {"electrons_per_atom": 0.6, "centre_eV": -6.85, "lower_mark_eV": -9.7, "upper_mark_eV": -4.2}}, "shares_within_0.3_eV_of_the_valence_band_top_percent": {"Cu 3d": 71, "N 2p": 15, "C 2p": 4, "the rest": 10}, "shares_within_0.3_eV_of_the_conduction_band_bottom_percent": {"C 2p": 59, "N 2p": 34, "Cu 3d": 2, "the rest": 5}, "shares_of_the_highest_filled_state_percent": {"Cu 3d": 65, "N 2p": 16, "C 2p": 7, "the rest": 12}, "shares_of_the_lowest_empty_state_percent": {"C 2p": 58, "N 2p": 33, "Cu 3d": 3, "the rest": 5}}, "ground_state": {"method": "r²SCAN+rVV10", "program": "our DFT code", "energy_above_hull_meV_per_atom": 265, "magnetic_order": "none"}, "notes_on_the_results": {"notes": ["The remaining notes are on the crystal's structure and ground state.", "Its volume ends 6% smaller than in the measured structure from which it began."]}, "run_times": {"this_property": ["Our DFT code, r²SCAN+rVV10 single point with density of states (44 atoms, 4×4×4 k-mesh, 576-point k-mesh for the density of states): 1.9 min on 16 vCPUs (AMD EPYC)."]}}